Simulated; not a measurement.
{"formula": "Pt3AgB", "space_group": "P-6m2", "property": "orbital make-up of the electronic states", "method": {"name": "r²SCAN, with Löwdin's projections of the states", "program": "our DFT code", "known_error": "In our tests on 61 crystals, our DFT code and VASP agreed within 0.05 eV on a centre and 1 point on a share nine times in ten, but another choice of orbitals often changes a share by 10 to 60% of itself, and typically moves a centre by 0.1 eV, or by 0.3 for an early metal's d and 0.7 for a metal's p."}, "notes": ["Our DFT code projects the states on free atoms' orbitals, made orthogonal by Löwdin's method, and our own script averages over energy, so counts and shares are approximate.", "A shell's centre is the mean energy of the middle 80% of its filled states, over all its element's atoms, and its marks are the means around their 10% and 90% points. Its count includes its share of the bonds, so a formally empty shell has one too.", "Energies are from the Fermi level, and states are counted down to −12 eV, or −17 for B 2p. A shell may have gaps between its marks, so its centre is a mean and needn't be a level. Weight in a distant band can pull a mark far out, and the centre too.", "Densities of states are of both spins, and are converged to about 5%, except beside narrow peaks and in dips. Those at the Fermi level are averaged over about 0.1 eV, so beside a steep edge they take in its tail.", "The rest of the states lies in shells that aren't named, such as most elements' outer s, or in no orbital, as between the atoms. Most metals' empty p shells aren't projected on, so their neighbours' counts and shares take in part of that weight.", "These states are calculated without spin–orbit coupling, which would split Pt 5d."], "caution": "The crystal's structure or ground state is in some doubt; see the notes after the results.", "structure": {"cell": {"a": 5.483, "c": 2.8}, "sites": [["Pt", "3j", 0.5045, 0.4955, 0], ["Ag", "1b", 0, 0, 0.5], ["B", "1d", "1/3", "2/3", 0.5]], "relaxed_in": "r²SCAN", "starting_structure": "a calculated one from the Alexandria database"}, "values": {"filled_shells": {"Pt 5d": {"electrons_per_atom": 8.9, "centre_eV": -3.5, "lower_mark_eV": -6.3, "upper_mark_eV": -1.2}, "Ag 4d": {"electrons_per_atom": 9.9, "centre_eV": -3.87, "lower_mark_eV": -5.3, "upper_mark_eV": -2.1}, "B 2p": {"electrons_per_atom": 2.5, "centre_eV": -5.54, "lower_mark_eV": -8.0, "upper_mark_eV": -1.4}}, "states_at_the_fermi_level_per_eV_per_atom": 0.31, "mean_states_per_eV_per_atom_in_ranges_from_the_fermi_level": {"−1.5 to 0 eV": 0.72, "−0.3 to 0 eV": 0.36, "0 to 0.3 eV": 0.3, "0 to 1.5 eV": 0.21}, "shares_at_the_fermi_level_percent": {"Pt 5d": 66, "B 2p": 9, "Ag 4d": 3, "the rest": 21}, "states_at_the_fermi_level_per_eV_per_atom_of_its_element": {"Pt 5d": 0.35, "Ag 4d": 0.05, "B 2p": 0.14}}, "ground_state": {"method": "r²SCAN", "program": "our DFT code", "energy_above_hull_meV_per_atom": 12, "magnetic_order": "none"}, "notes_on_the_results": {"notes": ["Within 1.5 eV of the Fermi level the density of states, per eV and atom and averaged over about 0.1 eV, is highest (1.68) at the lower end of that range. Within 1.5 eV of the Fermi level it is lowest (0.14) at +1.20 eV.", "The remaining notes are on the crystal's structure and ground state.", "The crystal's relaxation began in space group C2 with 5 atoms in the primitive cell, and ended within 0.03 Å of the higher symmetry of space group P-6m2.", "The crystal lies 12 meV per atom above another structure of this formula, one from OQMD in space group C2/m."]}, "run_times": {"this_property": ["Our DFT code, r²SCAN single point with density of states (5 atoms, 832 k-points, 4,508-point k-mesh for the density of states): 23 s on 16 vCPUs (Intel Xeon)."]}}